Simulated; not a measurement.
{"reaction": "BiCl3 + HF → BiFCl2 + HCl", "what": "Exchange of Cl in bismuth trichloride with HF, in the gas", "about": "Each species is calculated as one uncharged molecule in vacuum, in its lowest form found, whatever its form in a real solid, liquid or vapour. Molecules are chosen to fill series, and some have never been made.", "series": ["Exchange of Cl in MCl3 with HF, in the gas", "Exchange of X in BiX3 with HF, in the gas", "Exchange of Cl in BiCl3 with a co-reactant, in the gas"], "method": {"program": "The DFT code, in Gaussian basis sets, with all electrons and scalar relativity (X2C).", "structures": "Shapes, conformers and spins were searched with the learned potential OrbMol-v2. The lowest few of each spin were then relaxed in PBE0-D3(BJ), which also gave the harmonic vibrations. That used x2c-TZVPPall on C and H, and the energies' basis on other atoms.", "energies": "Single points on those structures, each with a search for lower electronic states, in x2c-TZVPPall (quadruple zeta from K on) with added diffuse functions, and with no counterpoise correction. Open shells are unrestricted, and so is a singlet where that lowers it. Each species has the spin that is lowest in ωB97M-V, which is the main method. ωB97M(2) is a double hybrid.", "CCSD(T)": "On restricted Hartree–Fock orbitals, in x2c-TZVPPall, plus MP2's change on going to x2c-QZVPPall with added diffuse functions. Hf to Hg instead have cc-pwCVTZ-PP and cc-pwCVQZ-PP, with core potentials. The valence is correlated, with any shells just under it, and the rest is frozen. It isn't extrapolated to a complete basis.", "thermal_terms": "An ideal gas at 1 bar, of rigid rotors with PBE0-D3(BJ)'s unscaled harmonic vibrations. The entropy of modes under about 100 cm⁻¹ is damped by Grimme's formula. Only one conformer counts, so entropies and free energies of floppy molecules are rough. All the methods share these terms, and the spin–orbit shift.", "charges_and_bond_orders": "Intrinsic charges and spin populations come from the DFT code's own form of intrinsic atomic orbitals, and bond orders are Wiberg–Mayer indices in similar orbitals.", "spin_orbit_coupling": "Its shift is that of self-consistent two-component PBE0, in a triple-zeta basis with spin–orbit core potentials on heavy atoms. A light degenerate radical has its first-order lowering instead, and a free F, Cl or Br atom has its hydride's shift plus that lowering (an atom's from the DFT code's built-in PBE atom)."}, "check_against_measurements": "This reaction counts as unchecked, as the check had too few cases like it. On 30 measured exchange enthalpies (nearly all the mean, per ligand, of replacing all of a centre's halides, methyls or hydrides with HF or water), ωB97M-V is off by a mean of 5 kJ/mol (11%), and passes the marks that were set beforehand.", "check_of_the_search": "Of 139 random reactions that were searched again, with 2.5 times the effort and other random starts, 0 of 263 species and 2 of 32 saddles came out over 4 kJ/mol lower. The largest fall in a barrier was 41 kJ/mol (13%). The reaction enthalpies moved by a mean of 0.1 kJ/mol (0.04%). That leaves out 1 whose repeat hadn't ended.", "products_less_reactants": {"enthalpy_at_298_K_kJ_per_mol": {"ωB97M-V": 27.6, "PBE0-D3(BJ)": 36.2, "r²SCAN-D4": 25.6, "ωB97M(2)": 26.3, "CCSD(T)": 33.5}, "agreement": "The 5 values agree on its sign. They span 11 kJ/mol, or 38% of ωB97M-V's.", "its_parts_kJ_per_mol": {"ωB97M-V electronic energy": 30.5, "spin–orbit shift": 3.0, "PBE0-D3(BJ) zero-point energy": -5.0, "heating to 298 K": -0.9}, "PBE0-D3(BJ)_entropy_at_298_K_J_per_mol_K": 12, "ωB97M-V_Gibbs_energy_at_1_bar_kJ_per_mol": {"298 K": 24, "500 K": 21, "700 K": 18}, "D3(BJ)_dispersion's_part_of_PBE0's_value_kJ_per_mol": 3.7}, "barrier": {"path": "One step, in the reactant's spin, in which one molecule of the co-reactant binds to the centre, and passes a hydrogen to the leaving ligand's donor atom. No other mechanism was searched, and one may be faster. Any complex of the two reactants isn't calculated here. Where a Lewis acid meets a base such as NH3 or H2O, the barrier from their complex can be higher by 100 kJ/mol or more.", "search": "It's the lowest found in 16 tries with the learned potential OrbMol-v2, refined in PBE0-D3(BJ). It was followed downhill to both sides in PBE0-D3(BJ) too.", "check_against_measurements": "This kind of step is unchecked, as the check had no such case. A check on 9 measured activation energies (of β-hydride elimination from alkyls of B, Al and Ga, and of the decay of SiH4, Si2H6 and GeH4) missed its marks, as only 5 gave a saddle in PBE0. With ωB97M-V added for such saddles, 9 of the same cases give one, and ωB97M-V is off by a mean of 10 kJ/mol (6.3%), and most on Si2H6, whose saddle lies under its products. Its changes between like molecules are 83% off, and too few are clear for a verdict.", "from_the_separate_reactants_to_the_saddle_without_tunnelling": {"enthalpy_at_298_K_kJ_per_mol": {"ωB97M-V": 36.6, "PBE0-D3(BJ)": 33.3, "r²SCAN-D4": 19.4, "ωB97M(2)": 40.7, "CCSD(T)": 46.5}, "agreement": "The 5 values agree on its sign. They span 27 kJ/mol, or 74% of ωB97M-V's.", "its_parts_kJ_per_mol": {"ωB97M-V electronic energy": 41.4, "spin–orbit shift": 3.2, "PBE0-D3(BJ) zero-point energy": -2.9, "heating to 298 K": -5.1}, "PBE0-D3(BJ)_entropy_at_298_K_J_per_mol_K": -132, "ωB97M-V_Gibbs_energy_at_1_bar_kJ_per_mol": {"298 K": 76, "500 K": 104, "700 K": 132}, "D3(BJ)_dispersion's_part_of_PBE0's_value_kJ_per_mol": -4.1}, "saddle_in_PBE0-D3(BJ)": {"imaginary_wavenumber_cm⁻¹": 262, "breaking": [{"bond": "F–H", "length_Å": 1.12, "order": 0.39}, {"bond": "Bi–Cl", "length_Å": 2.862, "order": 0.3}], "forming": [{"bond": "Cl–H", "length_Å": 1.578, "order": 0.46}, {"bond": "Bi–F", "length_Å": 2.215, "order": 0.33}], "moving_hydrogen's_intrinsic_charge_e": 0.36, "centre's_intrinsic_charge_e": 1.33, "atoms_Å": "Bi 0.000 0.000 0.000; Cl -0.472 2.268 0.627; Cl -0.934 0.258 -2.693; Cl 1.984 -0.314 1.389; F 1.419 0.596 -1.593; H 0.573 0.547 -2.326"}}, "rates": {"method": "Transition-state theory for this one path, with no tunnelling or recrossing, for a free precursor molecule in 100 Pa of the co-reactant. It's capped where the step or its reverse would outrun the collisions of hard spheres 5 Å across. Where the two bind by over about 90 kJ/mol, most of the precursor can be held as their complex, and reacts more slowly than this. It's the forward rate alone, in the high-pressure limit, so a small molecule at a reactor's pressure can be far slower, and a surface far faster. The rates aren't checked against measurements, and an error of 10 kJ/mol changes one 8-fold at 300 °C. The methods share their entropies, whose error can be tenfold too, and isn't in the spread.", "200 °C": {"log10_of_the_rate_per_s": {"ωB97M-V": -1.1, "PBE0-D3(BJ)": -0.7, "r²SCAN-D4": 0.8, "ωB97M(2)": -1.5, "CCSD(T)": -2.2}, "spread_across_methods_in_powers_of_ten": 3.0, "in_ωB97M-V": {"set_by": "the saddle", "ΔH_kJ_per_mol": 36, "log10_of_the_prefactor_of_exp(−ΔH/RT)_per_s": 2.9}}, "300 °C": {"log10_of_the_rate_per_s": {"ωB97M-V": -0.3, "PBE0-D3(BJ)": 0.0, "r²SCAN-D4": 1.2, "ωB97M(2)": -0.7, "CCSD(T)": -1.2}, "spread_across_methods_in_powers_of_ten": 2.5, "in_ωB97M-V": {"set_by": "the saddle", "ΔH_kJ_per_mol": 36, "log10_of_the_prefactor_of_exp(−ΔH/RT)_per_s": 2.9}}, "400 °C": {"log10_of_the_rate_per_s": {"ωB97M-V": 0.2, "PBE0-D3(BJ)": 0.4, "r²SCAN-D4": 1.5, "ωB97M(2)": -0.1, "CCSD(T)": -0.6}, "spread_across_methods_in_powers_of_ten": 2.1, "in_ωB97M-V": {"set_by": "the saddle", "ΔH_kJ_per_mol": 36, "log10_of_the_prefactor_of_exp(−ΔH/RT)_per_s": 2.9}}}, "species": [{"species": "BiCl3", "name": "bismuth trichloride", "formula": "BiCl3", "spin": "singlet", "starts_relaxed": {"by the learned potential": 16, "by DFT, until clearly higher": 3}, "in_PBE0-D3(BJ)": {"bonds_to_the_centre": [{"ligand": "Cl", "count": 3, "distances_Å": {"Bi–Cl": 2.422}, "bond_order": 0.85, "relaxed_force_constant_N_per_m": 201, "ligand's_intrinsic_charge_e": -0.38}], "angles_degrees": {"Cl–Bi–Cl": [98]}, "centre's_charge_e": {"intrinsic": 1.15, "Bader": 1.56}, "dipole_moment_D": 3.77, "highest_filled_level_eV": -8.81, "orbital_gap_eV": 6.51, "zero_point_energy_kJ_per_mol": 8.0, "entropy_at_298_K_J_per_mol_K": 348, "strongest_harmonic_infrared_bands_[cm⁻¹,km/mol]": [[103, 2], [119, 4], [329, 142], [354, 18]], "atoms_Å": "Bi 0.000 0.000 0.000; Cl -1.336 1.530 1.320; Cl 0.137 1.334 -2.018; Cl 2.165 0.573 0.924"}}, {"species": "HF", "name": "hydrogen fluoride", "formula": "HF", "smiles": "F", "spin": "singlet"}, {"species": "BiFCl2", "name": "dichlorofluorobismuth", "formula": "BiCl2F", "spin": "singlet", "starts_relaxed": {"by the learned potential": 16, "by DFT, until clearly higher": 3}, "in_PBE0-D3(BJ)": {"bonds_to_the_centre": [{"ligand": "F", "count": 1, "distances_Å": {"Bi–F": 1.997}, "bond_order": 0.62, "relaxed_force_constant_N_per_m": 335, "ligand's_intrinsic_charge_e": -0.59}, {"ligand": "Cl", "count": 2, "distances_Å": {"Bi–Cl": 2.416}, "bond_order": 0.87, "relaxed_force_constant_N_per_m": 205, "ligand's_intrinsic_charge_e": -0.38}], "angles_degrees": {"Cl–Bi–Cl": [98], "Cl–Bi–F": [96]}, "centre's_charge_e": {"intrinsic": 1.36, "Bader": 1.74}, "dipole_moment_D": 4.16, "highest_filled_level_eV": -9.05, "orbital_gap_eV": 6.92, "zero_point_energy_kJ_per_mol": 9.9, "entropy_at_298_K_J_per_mol_K": 347, "strongest_harmonic_infrared_bands_[cm⁻¹,km/mol]": [[140, 4], [148, 7], [333, 79], [350, 36], [575, 85]], "atoms_Å": "Bi 0.000 0.000 0.000; F 1.678 -1.010 -0.389; Cl 1.059 2.151 0.296; Cl -0.154 -0.633 2.327"}}, {"species": "HCl", "name": "hydrogen chloride", "formula": "HCl", "smiles": "Cl", "spin": "singlet"}], "run_times": ["search over shapes, conformers and spins, with the learned potential OrbMol-v2, 4 runs (2 to 4 atoms): 9 to 34 s each on 4 vCPUs (AMD EPYC).", "PBE0-D3(BJ) relaxations and vibrations, in the DFT code, 4 runs (2 to 4 atoms): 4 to 229 s each on 4 vCPUs (AMD EPYC).", "single points in four functionals, with PBE0's charges and bond orders, in the DFT code, 5 runs (2 to 6 atoms): 8 to 84 s each on 4 vCPUs (AMD EPYC).", "PBE0 single points without and with spin–orbit coupling, in the DFT code, 5 runs (2 to 6 atoms): 3 to 9 s each on 4 vCPUs (AMD EPYC).", "CCSD(T) in a triple-zeta basis, and MP2 in a quadruple-zeta one, in the DFT code, 2 runs (4 atoms): 22 to 27 s each on 8 vCPUs (AMD EPYC).", "CCSD(T) in a triple-zeta basis, and MP2 in a quadruple-zeta one, in the DFT code, 2 runs (2 atoms): 3 s each on 4 vCPUs (AMD EPYC).", "search for the saddle point, with the learned potential OrbMol-v2 (6 atoms): 80 s on 4 vCPUs (AMD EPYC).", "PBE0-D3(BJ) saddle search and vibrations, in the DFT code (6 atoms): 486 s on 4 vCPUs (AMD EPYC).", "CCSD(T) in a triple-zeta basis, and MP2 in a quadruple-zeta one, in the DFT code (6 atoms): 33 s on 16 vCPUs (Intel Xeon)."]}